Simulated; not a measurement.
{"formula": "AgHgAsS3", "space_group": "Cc", "property": "surface energy and band edges", "of": {"face": "(0 0 1)", "terminations": ["half a plane of Ag, with S at 1.88 Å beneath it as cut", "half a plane of Ag, with Hg at 0.24 Å beneath it as cut"]}, "method": {"name": "r²SCAN on a slab", "program": "dft"}, "notes": ["The cut leaves half of one plane on each side, and a face that ends in a whole plane can have very different values.", "The cut breaks 5.3 Ag–S (2.51 to 2.95 Å) and 2.6 Hg–S (2.49 Å) bonds per nm², besides 1.3 Ag–S (3.31 Å) contacts, for the two new faces together.", "The slab's two sides differ, so its energy and stress are their means, and any pair of numbers is in the order of the terminations.", "The slab is bare and stoichiometric. A learned potential (PET-OMat) chose its cut.", "The values leave out spin–orbit coupling.", "The remaining notes are on the crystal's structure and ground state.", "r²SCAN puts Cu's and Ag's filled d levels too high, so such a compound's gap is typically 0.6 to 1.1 eV too narrow, and can close."], "caution": "Some of these results are doubtful; see the notes after them.", "structure": {"cell": {"a": 6.701, "b": 11.339, "c": 7.848, "beta": 114.13}, "sites": [["Ag", "4a", 0, 0.0195, 0], ["Hg", "4a", 0.0231, 0.3189, 0.5332], ["As", "4a", 0.0278, 0.3528, 0.0485], ["S", "4a", 0.3953, 0.375, 0.1936], ["S", "4a", 0.4268, 0.0093, 0.1742], ["S", "4a", 0.469, 0.2855, 0.7377]], "relaxed_in": "r²SCAN", "starting_structure": "a measured one from the Crystallography Open Database", "slab": {"atoms": 72, "thickness_A": 21.5, "surface_cell": {"a": 6.7, "b": 11.34, "gamma": 90.0}}}, "values": {"mean_surface_energy_J_per_m2": null, "ionisation_energy_eV": null, "electron_affinity_eV": null}, "ground_state": {"method": "r²SCAN", "program": "dft", "energy_above_hull_meV_per_atom": 4, "magnetic_order": "none"}, "notes_on_the_results": {"notes": ["As cut, the slab has an electric field inside, from a polar cut or from charge that passes between its sides, and it wasn't relaxed. Another termination of this face needn't have one. Such a field tilts a slab's levels, and makes its energy depend on its thickness. So its figures are unreliable, and none is given as a value."], "on_the_method": {"known_error": "None applies, since it gives no value."}}, "run_times": {"this_property": ["The learned potential PET-OMat, first guess at the structure, which DFT may not use (12 atoms): 13 s on 4 vCPUs (AMD EPYC).", "The learned potential PET-OMat, screening and relaxations of candidate slabs, 5 runs (at most 128 atoms): from 80 s (1 face) to 5.0 min (15 faces) on 16 vCPUs, summing to 11 min.", "r²SCAN relaxation in a fixed cell, 7 runs (cell with vacuum): from 24 s (24 atoms, 9 k-points, 9 steps) to 4.4 min (60 atoms, 24 k-points, 6 steps) on 16 vCPUs, summing to 11 min.", "r²SCAN single point, 9 runs: from 23 s (12 atoms, 48 k-points) to 53 s (12 atoms, 150 k-points) on 4 vCPUs (Intel Xeon), summing to 5.2 min.", "r²SCAN single point, 27 runs: from 19 s (36 atoms, 8 k-points, cell with vacuum) to 9.0 min (72 atoms, 45 k-points, cell with vacuum) on 16 vCPUs, summing to 60 min.", "r²SCAN single point with band energies, 3 runs (cell with vacuum): from 64 s (36 atoms, 9 k-points, bands at 20 k-points) to 7.2 min (60 atoms, 45 k-points, bands at 17 k-points) on 16 vCPUs (Intel Xeon), summing to 13 min.", "r²SCAN single point with band energies (12 atoms, 36 k-points, bands at 1 k-point): 19 s on 4 vCPUs (Intel Xeon).", "HSE06 single point with band energies (12 atoms, 36 k-points, bands at 3 k-points): 17 s on 16 vCPUs (AMD EPYC).", "HSE06 single point, 2 runs (cell with vacuum): 46 s (24 atoms, 4 k-points) and 6.2 min (36 atoms, 8 k-points) on 16 vCPUs (Intel Xeon).", "Together these used 28 vCPU-hours.", "These runs were for 8 cuts of its faces together."]}}